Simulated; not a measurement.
{"formula": "Y3Mg3IrPd2", "space_group": "P-62m", "property": "orbital make-up of the electronic states", "method": {"name": "r²SCAN, with Löwdin's projections of the states", "program": "our DFT code", "known_error": "In our tests on 61 crystals, our DFT code and VASP agreed within 0.05 eV on a centre and 1 point on a share nine times in ten, but another choice of orbitals often changes a share by 10 to 60% of itself, and typically moves a centre by 0.1 eV, or by 0.3 for an early metal's d and 0.7 for a metal's p."}, "notes": ["Our DFT code projects the states on free atoms' orbitals, made orthogonal by Löwdin's method, and our own script averages over energy, so counts and shares are approximate.", "A shell's centre is the mean energy of the middle 80% of its filled states, over all its element's atoms, and its marks are the means around their 10% and 90% points. Its count includes its share of the bonds, so a formally empty shell has one too.", "Energies are from the Fermi level, and states are counted down to −12 eV, or −17 for Y 4d. A shell may have gaps between its marks, so its centre is a mean and needn't be a level. Weight in a distant band can pull a mark far out, and the centre too.", "Densities of states are of both spins, and are converged to about 5%, except beside narrow peaks and in dips. Those at the Fermi level are averaged over about 0.1 eV, so beside a steep edge they take in its tail.", "The d shell of Y is wide enough to take in part of the neighbours' states, so its weight in the filled states and at the Fermi level can be too high.", "These states are calculated without spin–orbit coupling, which would split Ir 5d."], "caution": "Some of these results are doubtful; see the notes after them.", "structure": {"cell": {"a": 7.324, "c": 4.136}, "sites": [["Y", "3f", 0.4032, 0, 0], ["Mg", "3g", 0.7597, 0, 0.5], ["Ir", "1a", 0, 0, 0], ["Pd", "2d", "1/3", "2/3", 0.5]], "relaxed_in": "r²SCAN", "starting_structure": "a calculated one from the Open Quantum Materials Database"}, "values": {"filled_shells": {"Y 4d": {"electrons_per_atom": 2.1, "centre_eV": -2.23, "lower_mark_eV": -4.1, "upper_mark_eV": -0.2}, "Ir 5d": {"electrons_per_atom": 8.5, "centre_eV": -2.47, "lower_mark_eV": -3.4, "upper_mark_eV": -1.5}, "Pd 4d": {"electrons_per_atom": 9.4, "centre_eV": -3.49, "lower_mark_eV": -4.0, "upper_mark_eV": -2.8}}, "states_at_the_fermi_level_per_eV_per_atom": 0.6, "mean_states_per_eV_per_atom_in_ranges_from_the_fermi_level": {"−1.5 to 0 eV": 0.44, "−0.3 to 0 eV": 0.58, "0 to 0.3 eV": 0.75, "0 to 1.5 eV": 0.74}, "shares_at_the_fermi_level_percent": {"Y 4d": 51, "Ir 5d": 5, "Pd 4d": 4, "the rest": 40}, "states_at_the_fermi_level_per_eV_per_atom_of_its_element": {"Y 4d": 0.93, "Ir 5d": 0.3, "Pd 4d": 0.1}}, "ground_state": {"method": "r²SCAN", "program": "our DFT code", "energy_above_hull_meV_per_atom": 10, "magnetic_order": "none"}, "notes_on_the_results": {"notes": ["Within 1.5 eV of the Fermi level the density of states, per eV and atom and averaged over about 0.1 eV, is highest (1.08) at +0.80 eV. It stays above half of that from −0.33 to +1.38 eV. Within 1.5 eV of the Fermi level it is lowest (0.25) at the upper end of that range.", "The rest of the states lies in shells that aren't named, such as most elements' outer s, or in no orbital, as between the atoms. At the Fermi level it is so large that the named shells are a poor description. Most metals' empty p shells aren't projected on, so their neighbours' counts and shares take in part of that weight."]}, "run_times": {"this_property": ["Our DFT code, r²SCAN single point with density of states (9 atoms, 324 k-points, 1,936-point k-mesh for the density of states): 22 s on 16 vCPUs (AMD EPYC)."]}}